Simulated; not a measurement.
{"formula": "ScHfZrCu", "space_group": "P4mm", "property": "electric field gradients and quadrupole couplings", "method": {"name": "r²SCAN", "program": "dft", "known_error": "In our tests on 74 crystals, 83 quadrupole couplings of various elements lay typically 10% from the measured ones, and within 25% four times in five, though small ones can be far off."}, "notes": ["The gradients are for atoms at rest. Vzz is the tensor's principal value of largest size. A coupling is the size of eQVzz/h, for the isotope's tabulated quadrupole moment Q (Stone, IAEA, INDC(NDS)-0833, 2021).", "Spin–orbit coupling is left out, which can move the gradients at and beside Hf. In our tests it moved some heavy elements' by next to nothing, and Bi's in Bi₂Se₃ by over half."], "caution": "Some of these results are doubtful; see the notes after them.", "values": {"sites": {"Sc": {"Vzz_1e21_V_per_m2": -1.4, "asymmetry": 0.0, "isotope": "45Sc", "quadrupole_coupling_size_MHz": 7.42, "highest_NQR_line_MHz": 1.59}, "Hf": {"Vzz_1e21_V_per_m2": 3.64, "asymmetry": 0.0, "isotope": "177Hf", "quadrupole_coupling_size_MHz": 296, "highest_NQR_line_MHz": 63.5}, "Zr": {"Vzz_1e21_V_per_m2": -3.44, "asymmetry": 0.0, "isotope": "91Zr", "quadrupole_coupling_size_MHz": 14.6, "highest_NQR_line_MHz": 4.39}, "Cu": {"Vzz_1e21_V_per_m2": -1.99, "asymmetry": 0.0, "Vzz_axis": "along c", "isotope": "63Cu", "quadrupole_coupling_size_MHz": 10.6, "highest_NQR_line_MHz": 5.29}}}, "structure": {"cell": {"a": 3.182, "c": 8.014}, "sites": [["Sc", "1a", 0, 0, 0], ["Hf", "1a", 0, 0, 0.419], ["Zr", "1b", 0.5, 0.5, 0.6862], ["Cu", "1b", 0.5, 0.5, 0.2148]], "relaxed_in": "r²SCAN", "starting_structure": "a calculated one from the Alexandria database"}, "ground_state": {"method": "r²SCAN", "program": "dft", "energy_above_hull_meV_per_atom": 51, "magnetic_order": "none"}, "notes_on_the_results": {"notes": ["By Löwdin's projections, Cu's d orbitals hold 9.66 electrons, and dxy + dx²−y² − (dxz + dyz)/2 − dz² is −0.01, with z along the axis of Vzz. These counts move charge from anions to cations, so they compare only between sites with like neighbours, and to about 0.03 electron. A positive imbalance makes Vzz more positive, but uneven p orbitals, which aren't counted, often outweigh it.", "At Sc, Hf and Zr, a coarser mesh of k-points may change the gradient by up to a quarter, or by 0.04 × 10²¹ V/m² where it is small."]}, "run_times": {"this_property": ["r²SCAN single point with electric field gradients (4 atoms, 12,500 k-points): 51 s on 16 vCPUs (Intel Xeon).", "r²SCAN single point with electric field gradients (4 atoms, 4,536 k-points): 71 s on 4 vCPUs (Intel Xeon).", "r²SCAN single point (4 atoms, 2,700 k-points): 82 s on 4 vCPUs (Intel Xeon).", "Together these used 24 vCPU-minutes."]}}